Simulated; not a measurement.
{"formula": "SrIrTeO6", "space_group": "P-31c", "property": "relaxed structure and formation energy", "method": {"name": "r²SCAN", "program": "The DFT code, and the DFT code for spin–orbit coupling, in r²SCAN's locally collinear form", "known_error": "On oxides and halides in our tests, it missed measured formation enthalpies by 0.07 eV per atom and volumes by 1% on average. Its competing phases and elements may have used any of our builds. Put on one zero, their energies agreed within 0.13 meV per atom in nine of ten, but about one magnetic run in fifty ended in another state."}, "notes": ["A learned potential took the relaxation's first steps, and DFT finished it. No distortion of lower symmetry was looked for, except any that an order of spins or orbitals brings, so the crystal may be unstable against one.", "The values with spin–orbit coupling rest on a further run, with no atom moved and the spins started along c. All the others leave it out.", "The hull is built from a list of measured and predicted phases of these elements, in the same method. Most of those were relaxed by a learned potential and then loosely by DFT, which in a few left the potential's cell as it was.", "In our tests the cohesive energies of 22 transition metals missed by 0.4 eV per atom on average, and a compound carries its elements' errors in proportion.", "The formation energy is relative to fcc Sr (ferromagnetic in r²SCAN, unlike the real metal; the moments lower that metal by about 8 meV per Sr atom), fcc Ir, trigonal Te and O₂ molecules.", "Our list of phases has no other structure of this formula, so none was compared.", "The magnetic orders were compared without spin–orbit coupling, which is strong on Ir, and can change which is lowest.", "r²SCAN can choose the wrong magnetic order, or give one to a crystal that really has none."], "caution": "Some of these results are doubtful; see the notes after them.", "structure": {"cell": {"a": 5.256, "c": 10.735}, "sites": [["Sr", "2b", 0, 0, 0], ["Ir", "2c", "1/3", "2/3", 0.25], ["Te", "2d", "2/3", "1/3", 0.25], ["O", "12i", 0.007, 0.3754, 0.6496]], "relaxed_in": "r²SCAN", "before_relaxation": {"source": "a calculated one from the Alexandria database", "space_group": "P-31c", "cell": {"a": 5.327, "c": 10.809}, "sites": [["Sr", "2b", 0, 0, 0], ["Ir", "2c", "1/3", "2/3", 0.25], ["Te", "2d", "2/3", "1/3", 0.25], ["O", "12i", 0.0025, 0.3708, 0.6495]]}}, "values": {"formation_energy_eV_per_atom": -1.597, "energy_above_hull_meV_per_atom": 28, "cohesive_energy_eV_per_atom": 4.73, "band_gap_eV": 0.45, "gap_is_direct": false, "least_direct_gap_eV": 0.53, "density_g_per_cm3": 6.51, "volume_Å3_per_atom": 14.27, "magnetic_order": "antiferromagnetic", "kind_of_order_is_decided_in_this_method": false, "net_moment_μB_per_formula_unit": 0.0, "formation_energy_with_spin_orbit_eV_per_atom": -1.603, "band_gap_with_spin_orbit_eV": 0.44, "dimensions_of_bonding": 3, "is_polar": false, "nearest_neighbours_Å": {"Te–O": 1.95, "Ir–O": 2.0, "Sr–O": 2.53}, "neighbours": {"Sr": "6 O at 2.53 Å [SrO₆ octahedron, angles 84 to 96°]", "Ir": "6 O at 2.00 Å [IrO₆ octahedron, angles 79 to 95°]", "Te": "6 O at 1.95 Å [TeO₆ octahedron, angles 81 to 95°]", "O": "1 Te at 1.95 Å, 1 Ir at 2.00 Å (Te–O–Ir 100°) and 1 Sr at 2.53 Å"}, "lowest_mixture_of_other_formulas": [{"formula": "SrTeO4", "space_group": "Pbcn", "share_of_atoms": 0.667, "formation_energy_eV_per_atom": -1.962, "structure_is_from": "the Materials Project"}, {"formula": "IrO2", "space_group": "P4_2/mnm", "share_of_atoms": 0.333, "formation_energy_eV_per_atom": -0.949, "structure_is_from": "the Materials Project"}], "energy_above_that_mixture_meV_per_atom": 28}, "notes_on_the_results": {"notes": ["Through its 6 O, Sr shares corners with 6 Ir and 6 Te. Through its 6 O, Ir shares edges with 3 Te, and corners with 6 Sr. Through its 6 O, Te shares edges with 3 Ir, and corners with 6 Sr.", "The magnetic order is undecided, since the lowest states are too close to rank with confidence.", "The gap depends on the order: in r²SCAN and on the same k-points, another state, with a net moment of 1.0 μB per formula unit, has a gap that is 0.10 eV narrower.", "A distortion to a lower symmetry strains the crystal by up to 1.5% and shifts atoms by up to 0.05 Å, which is averaged out in the structure that is given. Before that averaging, Ir has 6 O (2 at 1.96 and 4 at 2.03 Å).", "The band gap is indirect, from M to A. The least direct gap lies at a point near k = (0.36, 0, 0). Here k is in the reciprocal axes of the conventional cell.", "Spin–orbit coupling changes the gap by at most a third, and on average narrows the direct gaps by under a third of the least one, so the bands are taken not to be inverted by it.", "Without a U, the gap in r²SCAN of a compound with moments on an open d shell can be several times too narrow.", "The two runs' gaps are 0.44 eV with the coupling and 0.47 eV without it. The gap with the coupling is given as it stands, so its difference from the ground state's own gap includes the change of PAW data. The spins' common axis was held where it started, and another may be lower in energy.", "With spin–orbit coupling, Ir's spin density can point many ways within each atom, and r²SCAN has no unique form for that. The run with it takes the locally collinear form, which follows the spin's direction at each point. The gap and Ir's spin can depend strongly on that choice, and on the code. The projected form, which is the DFT code's default and takes only the spin along one axis, tends to give narrower gaps, and the multicollinear form wider ones. None is known to be the most accurate. We haven't tested this form's energies or densities of states against another code."]}, "run_times": {"relaxation_and_ground_state": ["The learned potential PET-MAD, first guess at the structure, which DFT may not use (18 atoms): 15 s on 4 vCPUs (AMD EPYC).", "r²SCAN single point, 3 runs (18 atoms): from 10 s (147 k-points, light settings) to 13 s (75 k-points, spin-polarised, light settings) on 4 vCPUs (AMD EPYC), summing to 36 s.", "r²SCAN single point, 22 runs (spin-polarised): from 7 s (18 atoms, 75 k-points, light settings) to 54 s (36 atoms, 96 k-points, light settings) on 16 vCPUs, summing to 6.3 min.", "r²SCAN relaxation, 4 runs (spin-polarised): from 21 s (18 atoms, 196 k-points, 5 steps) to 59 s (36 atoms, 40 k-points, 9 steps) on 16 vCPUs (AMD EPYC), summing to 3.1 min.", "r²SCAN single point with band energies, 2 runs (18 atoms, 147 k-points, spin-polarised): 25 s (bands at 30 k-points) and 60 s (bands at 152 k-points) on 16 vCPUs (AMD EPYC).", "r²SCAN single point with band energies (18 atoms, 50 k-points, bands at 11 k-points, spin-polarised): 24 s on 16 vCPUs (Intel Xeon).", "r²SCAN+SOC single point with band energies (18 atoms, 50 k-points, bands at 11 k-points, with a search for the band edges over many further k-points): 2.3 min on 16 vCPUs (Intel Xeon).", "Together these used 3.7 vCPU-hours."]}}